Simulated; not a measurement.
{"formula": "Zn3MnO4", "space_group": "I-42m", "property": "effective masses", "method": {"name": "r²SCAN+U without spin–orbit coupling or phonons, as the bare bands' conductivity masses, averaged over each edge's carriers at 300 K", "program": "The DFT code and BoltzTraP2 26.3.1", "known_error": "We have no test on magnets, whose masses depend strongly on the functional and the U."}, "notes": ["A carrier's mass is the harmonic mean over directions.", "The distance to the next band is the least at one k-point, among the states within 0.1 eV of the edge.", "The masses are averaged over magnetic domains.", "The moments are held in their order, which a real crystal may have lost at 300 K. Another order, even of nearly the same energy, can halve or double a heavy mass.", "These masses can depend strongly on the U, and with the same U two codes differed by a quarter in one of our tests. Real carriers in such a crystal may hop as small polarons, which are left out.", "The remaining notes are on the crystal's structure and ground state.", "In our tests on oxides of divalent Mn or Ni, the gap in r²SCAN with a U was mostly too narrow, by up to 1.8 eV.", "r²SCAN+U can choose the wrong magnetic order, or give one to a crystal that really has none."], "caution": "Some of these results are doubtful; see the notes after them.", "values": {"electron_mass_mₑ": 0.22, "electron_masses_by_direction_mₑ": {"in the ab plane": 0.22, "along c": 0.23}, "electron_density_of_states_mass_mₑ": 0.21, "effective_density_of_conduction_states_at_300_K_per_cm3": 2.4e+18, "distance_to_the_next_conduction_band_of_its_spin_eV": 3.61, "hole_mass_mₑ": 2.1, "hole_masses_by_direction_mₑ": {"in the ab plane": 1.8, "along c": 3.2}, "hole_density_of_states_mass_mₑ": 4.5, "effective_density_of_valence_states_at_300_K_per_cm3": 2.4e+20, "distance_to_the_next_valence_band_of_its_spin_eV": 0.0}, "structure": {"cell": {"a": 4.607, "c": 9.19}, "sites": [["Zn", "2a", 0, 0, 0], ["Zn", "4d", 0, 0.5, 0.25], ["Mn", "2b", 0, 0, 0.5], ["O", "8i", 0.2423, 0.2423, 0.1284]], "relaxed_in": "r²SCAN+U (U = 1.7 eV on Mn)", "starting_structure": "a calculated one from the Alexandria database"}, "ground_state": {"method": "r²SCAN+U", "program": "dft", "energy_above_hull_meV_per_atom": 22, "magnetic_order": "antiferromagnetic"}, "notes_on_the_results": {"notes": ["The gap of these bands, 0.74 eV, is well under HSE06's, 1.78, so a light band's mass is probably too light.", "The magnetic cell is twice as large as the crystal's primitive cell. That folds the bands, so the next band can be the same one, brought from another wavevector.", "The remaining notes are on the crystal's structure and ground state.", "Another structure of this formula, one from Alexandria in space group Pmn2_1, lies 10 meV per atom below the crystal."]}, "run_times": {"this_property": ["r²SCAN+U single point with band energies, 7 runs (16 atoms, 216 k-points, spin-polarised): from 14 s (bands at 1 k-point) to 65 s (bands at 320 k-points) on 16 vCPUs (AMD EPYC), summing to 4.5 min.", "BoltzTraP2, band interpolation and Boltzmann transport (16 atoms, 8 bands, 600 irreducible k-points): 24 s on 4 vCPUs (AMD EPYC).", "Together these used 74 vCPU-minutes."]}}